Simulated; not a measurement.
{"formula": "Ca3Bi4", "space_group": "Cmcm", "property": "band gap", "method": {"name": "HSE06, without phonons or spin–orbit coupling, but for the values that name the coupling", "program": "dft", "known_error": "In our tests HSE06 closed several narrow gaps, of up to 0.3 eV, and an optical one of 0.75 eV. A zero can also be false where the real crystal has a lower symmetry."}, "values": {"band_gap_eV": 0.0, "band_gap_with_spin_orbit_eV": 0.0}, "structure": {"cell": {"a": 4.451, "b": 12.138, "c": 16.527}, "sites": [["Ca", "4c", 0, 0.0854, 0.25], ["Ca", "8f", 0, 0.3445, 0.0965], ["Bi", "4a", 0, 0, 0], ["Bi", "4c", 0, 0.8188, 0.25], ["Bi", "8f", 0, 0.3621, 0.6087]], "relaxed_in": "r²SCAN+rVV10", "starting_structure": "a calculated one from the Alexandria database"}, "ground_state": {"method": "r²SCAN+rVV10", "program": "dft", "energy_above_hull_meV_per_atom": 48, "band_gap_eV": 0.0, "band_gap_with_spin_orbit_eV": 0.0, "magnetic_order": "none"}, "notes_on_the_results": {"notes": ["When HSE06 is made self-consistent with spin–orbit coupling, there is still no gap."]}, "run_times": {"this_property": ["HSE06 single point with band energies (14 atoms, 54 k-points, bands at 10 k-points): 34 s on 32 vCPUs (AMD EPYC).", "r²SCAN+SOC single point with band energies (14 atoms, 80 k-points, with a search for the band edges over many further k-points): 44 s on 16 vCPUs (AMD EPYC).", "HSE06+SOC single point with band energies (14 atoms, 54 k-points, bands at 2 k-points): 6.6 min on 16 vCPUs (AMD EPYC).", "r²SCAN single point (14 atoms, 24 k-points): 17 s on 4 vCPUs (AMD EPYC).", "r²SCAN single point (14 atoms, 192 k-points): 15 s on 16 vCPUs (AMD EPYC).", "r²SCAN single point with band energies (14 atoms, 120 k-points, bands at 112 k-points): 14 s on 16 vCPUs (AMD EPYC).", "Together these used 2.4 vCPU-hours."]}}